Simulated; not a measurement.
{"subject": "Diffusion of Pb along the Σ5 (210)[001] symmetric tilt boundary of Rh (fcc)", "series": ["Solutes and the host's own atoms diffusing along the Σ5 (210)[001] symmetric tilt boundary of Rh (fcc), in which the moving element changes", "Diffusion of Pb along grain boundaries of Rh (fcc), in which the boundary changes", "Diffusion of Pb along the Σ5 (210)[001] symmetric tilt boundary of metals, in which the host changes"], "method": "Plane-wave PAW r²SCAN, at a cutoff of 450 eV, with no spin–orbit coupling, zero-point energy, tunnelling or entropy. The periodic cell has 150 sites and one defect, 8.5 Å from its images. Its size is fixed, as are the atoms at its second boundary, 13.1 Å away. The perfect crystal's cell has 108 sites, and meshes that are about as dense. A learned potential proposed the defect's forms and the hops between them, some of several atoms at once, within about 4.5 Å of the boundary. An optimiser of ours then relaxed on r²SCAN's forces the forms that might be lowest, and the forms and saddles of the lowest routes, aiming at 0.03 eV/Å, on 5 k-points and with a Gaussian smearing of 0.25 eV. Those runs had no spin. It passed by those of the host's hops that the potential, corrected by the case's DFT results, put about 0.3 eV or more under their route's top. Hops in which atoms pass from site to site in a ring round the cell were left out. Each relaxed hop was traced from end to end, in steps that move no atom by more than about 1 Å, so a short one may have no points but its ends and its top. No frequencies were calculated. Each energy is a single point on 25 k-points, with a search for lower electronic states, extrapolated from a smearing of 0.15 eV. There the program solves a few k-points and interpolates to the rest, and the search's trials take a coarser mesh. The other methods are such single points on r²SCAN's deciding structures, on 25 k-points, scaled to their own volume of Rh: PBEsol (360 eV, lengths × 0.9943) and RPBE (360 eV, lengths × 1.0142). Lengths, charges and moments are r²SCAN's. A route is a chain of hops that carries Pb on without end, at least partly along the named direction, and its migration barrier is its highest point over that defect's lowest form. A guest and its vacancy or extra atom travel together, within about half the cell's width, so routes on which they part are left out. Each activation energy counts from the lowest state in its own cell, so where the boundary binds the mover it can have a higher one than the crystal and still carry more. An activation energy adds the cost of forming that defect from the lowest state of Pb in the same cell, with the host's atoms taken from or given to the perfect crystal.", "known_errors": "In random cases without a gap, a second search, twice as hard and on another potential, changed the easiest direction's value by 0.03 eV on average (2% of the mean value), and by over 0.1 eV in 4 of 32, and the other direction's by 0.02 eV on average (1% of the mean value), and by over 0.1 eV in 3 of 32. In tests, mostly of metals' grain boundaries, a new search in a cell of about twice the area changed the easiest direction's value by 0.15 eV on average (8% of the mean value), and by over 0.1 eV in 7 of 12, and the other direction's by 0.13 eV on average (6% of the mean value), and by over 0.1 eV in 3 of 11. One ordered boundary or interface at 0 K isn't a real one, which is more disordered and has many routes.", "lab_check": "This sort missed its lab check, of activation energies in metals. Differences between guests in one metal were off by 0.41 eV, or 148% of their measured size. Differences between metals' self-diffusion were off by 0.50 eV, or 54% of their measured size. Most guests' measurements are of the triple product, which includes segregation, and were compared with the route's top over the guest in the perfect crystal. The median of three of our higher-energy boundaries stood for a polycrystal. Each was taken in its easiest direction, though a real polycrystal needs the harder ones too.", "clean_boundary": {"method": "r²SCAN", "crystal": "fcc", "sigma": 5, "disorientation_deg": 36.87, "energy_J_m2": 1.457, "excess_volume_A": 0.38, "work_of_separation_J_m2": 4.15, "roomiest_hole_radius_A": 2.2, "roomiest_hole_radius_in_the_bulk_A": 1.9, "repeat_in_coincidence_cells": 1, "found_by": "A search of 1,798 trials on interatomic potentials, ranked by the learned PET-MAD, varied the grains' slide, the boundary's number of atoms and its repeat, at the crystal's composition. r²SCAN relaxed the lowest candidates, and this is the lowest of those that ended soundly, or the simplest that ties with it."}, "doubts": ["Some of these results are doubtful; see the notes after them."], "in_the_perfect_crystal": [{"defect": "Pb on a site", "searched": {"PET-MAD": {"starts": 5, "forms": 1}, "r²SCAN": {"forms": 1}}, "forms": [{"form": "A", "Pb": {"neighbours_A": {"Rh": [2.76, 2.76, 2.76, 2.76, 2.76, 2.76, 2.76, 2.76, 2.76, 2.76, 2.76, 2.76]}, "next_atom_beyond_those_A": 3.8, "Voronoi_volume_A3": 14.8, "from_the_nearest_Rh_site_A": 0.0, "Bader_charge_e": 0.6}, "over_the_lowest_form_eV": {"r²SCAN": 0.0}}], "lowest_form_over_the_lowest_state_of_Pb_here_eV": {"r²SCAN": 0.0, "PBEsol": 0.0, "RPBE": 0.0}}, {"defect": "Pb in place of Rh, with one Rh vacancy", "searched": {"PET-MAD": {"starts": 20, "forms": 4, "paths": 8}, "r²SCAN": {"forms": 2, "paths": 2}}, "forms": [{"form": "A", "Pb": {"neighbours_A": {"Rh": [2.68, 2.68, 2.69, 2.69, 2.76, 2.76, 2.84, 2.84, 2.84, 2.84, 2.92]}, "next_atom_beyond_those_A": 3.63, "Voronoi_volume_A3": 16.4, "from_the_nearest_Rh_site_A": 0.21, "Bader_charge_e": 0.59}, "emptiest_Rh_site_before_it_was_emptied": {"neighbours_A": {"Rh": [2.69, 2.69, 2.69, 2.69, 2.69, 2.69, 2.69, 2.69, 2.69, 2.69, 2.69, 2.69]}, "next_atom_beyond_those_A": 3.8, "Voronoi_volume_A3": 13.7}, "nearest_atom_to_that_site_now_A": 2.48, "Pb_to_that_A": 2.48, "over_the_lowest_form_eV": {"r²SCAN": 0.0}}, {"form": "B", "Pb": {"neighbours_A": {"Rh": [2.75, 2.75, 2.75, 2.75, 2.75, 2.76, 2.76, 2.76, 2.77, 2.77, 2.78, 2.78]}, "next_atom_beyond_those_A": 3.79, "Voronoi_volume_A3": 14.9, "from_the_nearest_Rh_site_A": 0.01, "Bader_charge_e": 0.59}, "emptiest_Rh_site_before_it_was_emptied": {"neighbours_A": {"Rh": [2.69, 2.69, 2.69, 2.69, 2.69, 2.69, 2.69, 2.69, 2.69, 2.69, 2.69, 2.69]}, "next_atom_beyond_those_A": 3.8, "Voronoi_volume_A3": 13.7}, "nearest_atom_to_that_site_now_A": 2.59, "Pb_to_that_A": 4.64, "over_the_lowest_form_eV": {"r²SCAN": 0.48}}], "lowest_form_over_the_lowest_state_of_Pb_here_eV": {"r²SCAN": 1.3, "PBEsol": 1.5, "RPBE": 1.2}, "main_hops": [{"hop": 1, "between_forms": ["A", "A"], "atoms_that_move_A": [["Pb", 2.27]], "Pb_at_the_top": {"neighbours_A": {"Rh": [2.53, 2.53, 2.53, 2.53]}, "next_atom_beyond_those_A": 3.0, "Voronoi_volume_A3": 18.2, "Bader_charge_e": 0.68}, "top_over_its_two_ends_eV": {"r²SCAN": [0.67, 0.67]}, "top_over_the_lowest_form_eV": {"r²SCAN": 0.67}}, {"hop": 2, "between_forms": ["A", "B"], "atoms_that_move_A": [["Rh", 2.56]], "Rh_at_the_top": {"neighbours_A": {"Rh": [2.45, 2.46, 2.47, 2.48]}, "next_atom_beyond_those_A": 2.86, "Voronoi_volume_A3": 17.2, "Bader_charge_e": 0.06}, "top_over_its_two_ends_eV": {"r²SCAN": [1.94, 1.47]}, "top_over_the_lowest_form_eV": {"r²SCAN": 1.94}}], "lowest_route_in_any_direction": {"hops_in_a_repeat": 7, "repeat_A": 2.69, "highest_hop": 2, "migration_barrier_eV": {"r²SCAN": 1.94, "PBEsol": 2.08, "RPBE": 1.8}}}, {"defect": "Pb as an interstitial, or on a site beside an interstitial Rh atom", "not_calculated": "The learned potential put this defect's forms, and any routes that it found, over 1 eV above another's."}], "at_the_boundary": [{"defect": "Pb on a site", "searched": {"PET-MAD": {"starts": 27, "forms": 11}, "r²SCAN": {"forms": 1}}, "forms": [{"form": "A", "Pb": {"height_A": 0.04, "neighbours_A": {"Rh": [2.84, 2.84, 2.85, 2.85, 2.85, 2.87, 2.87, 2.87, 2.89, 2.9, 2.92, 2.93]}, "next_atom_beyond_those_A": 3.81, "Voronoi_volume_A3": 17.4, "from_the_nearest_Rh_site_A": 0.02, "Bader_charge_e": 0.55}, "over_the_lowest_form_eV": {"r²SCAN": 0.0}}], "lowest_form_over_the_lowest_state_of_Pb_here_eV": {"r²SCAN": 0.0, "PBEsol": 0.0, "RPBE": 0.01}}, {"defect": "Pb in place of Rh, with one Rh vacancy", "searched": {"PET-MAD": {"starts": 252, "forms": 219, "paths": 654}, "r²SCAN": {"forms": 20, "paths": 17, "further_tops_looked_at": 8}}, "forms": [{"form": "A", "Pb": {"height_A": 0.07, "neighbours_A": {"Rh": [2.71, 2.74, 2.74]}, "next_atom_beyond_those_A": 3.11, "Voronoi_volume_A3": 20.2, "from_the_nearest_Rh_site_A": 1.16, "Bader_charge_e": 0.61}, "emptiest_Rh_site_before_it_was_emptied": {"height_A": 1.15, "neighbours_A": {"Rh": [2.37, 2.58, 2.58, 2.6, 2.6, 2.65, 2.65, 2.78, 2.78, 2.85]}, "next_atom_beyond_those_A": 3.63, "Voronoi_volume_A3": 14.3}, "nearest_atom_to_that_site_now_A": 1.22, "Pb_to_that_A": 1.22, "over_the_lowest_form_eV": {"r²SCAN": 0.0}}, {"form": "B", "Pb": {"height_A": 1.24, "neighbours_A": {"Rh": [2.62, 2.7, 2.74, 2.83, 2.91, 2.95, 2.97, 3.02, 3.07, 3.24]}, "next_atom_beyond_those_A": 3.37, "Voronoi_volume_A3": 18.6, "from_the_nearest_Rh_site_A": 0.86, "Bader_charge_e": 0.6}, "emptiest_Rh_site_before_it_was_emptied": {"height_A": 1.22, "neighbours_A": {"Rh": [2.37, 2.59, 2.59, 2.6, 2.61, 2.64, 2.64, 2.79, 2.83, 2.83]}, "next_atom_beyond_those_A": 3.64, "Voronoi_volume_A3": 14.4}, "nearest_atom_to_that_site_now_A": 1.98, "Pb_to_that_A": 1.98, "over_the_lowest_form_eV": {"r²SCAN": 0.73}}, {"form": "C", "Pb": {"height_A": 1.21, "neighbours_A": {"Rh": [2.48, 2.65, 2.68, 2.69, 2.72, 2.74, 2.79, 2.8, 2.95, 2.97]}, "next_atom_beyond_those_A": 3.64, "Voronoi_volume_A3": 16.1, "from_the_nearest_Rh_site_A": 0.1, "Bader_charge_e": 0.55}, "emptiest_Rh_site_before_it_was_emptied": {"height_A": 1.22, "neighbours_A": {"Rh": [2.37, 2.59, 2.59, 2.6, 2.61, 2.64, 2.64, 2.79, 2.83, 2.83]}, "next_atom_beyond_those_A": 3.64, "Voronoi_volume_A3": 14.4}, "nearest_atom_to_that_site_now_A": 2.12, "Pb_to_that_A": 4.56, "over_the_lowest_form_eV": {"r²SCAN": 1.67}}, {"form": "D", "Pb": {"height_A": 1.18, "neighbours_A": {"Rh": [2.48, 2.66, 2.69, 2.7, 2.7, 2.71, 2.78, 2.8, 2.96, 2.99]}, "next_atom_beyond_those_A": 3.66, "Voronoi_volume_A3": 16.0, "from_the_nearest_Rh_site_A": 0.14, "Bader_charge_e": 0.56}, "emptiest_Rh_site_before_it_was_emptied": {"height_A": 1.15, "neighbours_A": {"Rh": [2.37, 2.58, 2.58, 2.6, 2.6, 2.65, 2.65, 2.78, 2.78, 2.85]}, "next_atom_beyond_those_A": 3.63, "Voronoi_volume_A3": 14.3}, "nearest_atom_to_that_site_now_A": 2.09, "Pb_to_that_A": 4.47, "over_the_lowest_form_eV": {"r²SCAN": 1.69}}, {"form": "E", "Pb": {"height_A": 1.15, "neighbours_A": {"Rh": [2.49, 2.69, 2.71, 2.72, 2.72, 2.72, 2.8, 2.82, 2.97, 2.98]}, "next_atom_beyond_those_A": 3.66, "Voronoi_volume_A3": 16.4, "from_the_nearest_Rh_site_A": 0.16, "Bader_charge_e": 0.54}, "emptiest_Rh_site_before_it_was_emptied": {"height_A": 1.79, "neighbours_A": {"Rh": [2.6, 2.65, 2.65, 2.71, 2.71, 2.71, 2.73, 2.74, 2.74, 2.77, 2.77]}, "next_atom_beyond_those_A": 3.66, "Voronoi_volume_A3": 15.0}, "nearest_atom_to_that_site_now_A": 2.45, "Pb_to_that_A": 3.82, "over_the_lowest_form_eV": {"r²SCAN": 2.12}}], "lowest_form_over_the_lowest_state_of_Pb_here_eV": {"RPBE": 0.0}, "main_hops": [{"hop": 1, "between_forms": ["one that isn't listed", "one that isn't listed"], "atoms_that_move_A": [["Rh", 1.83], ["Rh", 1.83]], "Rh_at_the_top": {"height_A": 1.26, "neighbours_A": {"Rh": [2.4, 2.56, 2.56, 2.63, 2.64, 2.66, 2.77, 2.81, 2.89, 3.01]}, "next_atom_beyond_those_A": 3.65, "Voronoi_volume_A3": 15.3, "Bader_charge_e": -0.02}, "top_over_the_lowest_form_eV": {"r²SCAN": 2.03}}, {"hop": 2, "between_forms": ["B", "C"], "atoms_that_move_A": [["Rh", 2.4], ["Pb", 1.92]], "Pb_at_the_top": {"height_A": 1.22, "neighbours_A": {"Rh": [2.52, 2.6, 2.61, 2.7, 2.76, 2.85, 2.89, 3.07, 3.11]}, "next_atom_beyond_those_A": 3.29, "Voronoi_volume_A3": 17.1, "Bader_charge_e": 0.58}, "top_over_its_two_ends_eV": {"r²SCAN": [1.39, 0.44]}, "top_over_the_lowest_form_eV": {"r²SCAN": 2.12}}, {"hop": 3, "between_forms": ["A", "E"], "atoms_that_move_A": [["Rh", 2.64], ["Pb", 1.09]], "Pb_at_the_top": {"height_A": 1.09, "neighbours_A": {"Rh": [2.49, 2.68, 2.72, 2.74, 2.76, 2.77, 2.81, 2.85, 2.9, 2.97]}, "next_atom_beyond_those_A": 3.73, "Voronoi_volume_A3": 16.4, "Bader_charge_e": 0.55}, "top_over_its_two_ends_eV": {"r²SCAN": [2.29, 0.17]}, "top_over_the_lowest_form_eV": {"r²SCAN": 2.29}}, {"hop": 4, "between_forms": ["one that isn't listed", "one that isn't listed"], "atoms_that_move_A": [["Rh", 3.07]], "Rh_at_the_top": {"height_A": 0.79, "neighbours_A": {"Rh": [2.32, 2.38, 2.56, 2.75, 2.91, 2.97, 2.99], "Pb": [2.72]}, "next_atom_beyond_those_A": 3.33, "Voronoi_volume_A3": 17.0, "Bader_charge_e": -0.05}, "top_over_the_lowest_form_eV": {"r²SCAN": 2.49}}, {"hop": 5, "between_forms": ["E", "D"], "atoms_that_move_A": [["Rh", 2.6]], "Rh_at_the_top": {"height_A": 1.15, "neighbours_A": {"Rh": [2.42, 2.52, 2.54, 2.61, 2.77, 2.78]}, "next_atom_beyond_those_A": 3.13, "Voronoi_volume_A3": 17.9, "Bader_charge_e": 0.03}, "top_over_its_two_ends_eV": {"r²SCAN": [0.44, 0.87]}, "top_over_the_lowest_form_eV": {"r²SCAN": 2.56}}], "lowest_route_along_[001]": {"hops_in_a_repeat": 7, "repeat_A": {"[001]": 3.8, "[1-20]": 0.0}, "highest_hop": 2, "migration_barrier_eV": {"r²SCAN": 2.12, "PBEsol": 2.29, "RPBE": 2.01}}, "lowest_route_along_[1-20]": {"hops_in_a_repeat": 11, "repeat_A": {"[001]": 1.9, "[1-20]": 4.25}, "highest_hop": 5, "migration_barrier_eV": {"r²SCAN": 2.56, "PBEsol": 2.78, "RPBE": 2.42}}}, {"defect": "Pb as an interstitial, or on a site beside an interstitial Rh atom", "searched": {"PET-MAD": {"starts": 160, "forms": 47, "paths": 848}, "r²SCAN": {"forms": 19, "paths": 13, "further_tops_looked_at": 17}}, "forms": [{"form": "A", "Pb": {"height_A": 0.04, "neighbours_A": {"Rh": [2.82, 2.83, 2.84, 2.85, 2.86, 2.87, 2.87, 2.87, 2.88, 2.9, 2.97, 3.0]}, "next_atom_beyond_those_A": 3.72, "Voronoi_volume_A3": 17.5, "from_the_nearest_Rh_site_A": 0.05, "Bader_charge_e": 0.57}, "Rh_atom_farthest_off_a_site": {"height_A": 0.05, "neighbours_A": {"Rh": [2.37, 2.37, 2.48, 2.49, 2.49, 2.5, 2.59, 2.67, 2.67]}, "next_atom_beyond_those_A": 3.19, "Voronoi_volume_A3": 12.5, "from_the_nearest_Rh_site_A": 2.06}, "Pb_to_that_A": 4.6, "host_atoms_well_off_their_sites": 1, "over_the_lowest_form_eV": {"r²SCAN": 0.0}}, {"form": "B", "Pb": {"height_A": 0.05, "neighbours_A": {"Rh": [2.77, 2.78, 2.81, 2.83, 2.86, 2.87, 2.93, 2.93, 2.93, 2.98, 3.05, 3.07, 3.09]}, "next_atom_beyond_those_A": 3.7, "Voronoi_volume_A3": 17.5, "from_the_nearest_Rh_site_A": 0.12, "Bader_charge_e": 0.6}, "Rh_atom_farthest_off_a_site": {"height_A": 0.08, "neighbours_A": {"Rh": [2.38, 2.4, 2.5, 2.51, 2.51, 2.52, 2.57, 2.73], "Pb": [2.78]}, "next_atom_beyond_those_A": 3.07, "Voronoi_volume_A3": 12.8, "from_the_nearest_Rh_site_A": 2.08}, "Pb_to_that_A": 2.78, "host_atoms_well_off_their_sites": 1, "over_the_lowest_form_eV": {"r²SCAN": 0.21}}, {"form": "C", "Pb": {"height_A": 1.19, "neighbours_A": {"Rh": [2.54, 2.56, 2.6, 2.61, 2.72, 2.75, 2.81, 2.88, 2.91, 3.12]}, "next_atom_beyond_those_A": 3.26, "Voronoi_volume_A3": 15.8, "from_the_nearest_Rh_site_A": 0.35, "Bader_charge_e": 0.58}, "Rh_atom_farthest_off_a_site": {"height_A": 0.12, "neighbours_A": {"Rh": [2.36, 2.4, 2.48, 2.53, 2.58, 2.61, 2.71, 2.8, 3.01], "Pb": [2.6]}, "next_atom_beyond_those_A": 3.34, "Voronoi_volume_A3": 13.0, "from_the_nearest_Rh_site_A": 2.03}, "Pb_to_that_A": 2.6, "host_atoms_well_off_their_sites": 1, "over_the_lowest_form_eV": {"r²SCAN": 0.8}}, {"form": "D", "Pb": {"height_A": 1.12, "neighbours_A": {"Rh": [2.54, 2.57, 2.6, 2.63, 2.7, 2.73, 2.79, 2.85, 2.98, 3.08, 3.18]}, "next_atom_beyond_those_A": 3.5, "Voronoi_volume_A3": 15.7, "from_the_nearest_Rh_site_A": 0.3, "Bader_charge_e": 0.57}, "Rh_atom_farthest_off_a_site": {"height_A": 0.0, "neighbours_A": {"Rh": [2.36, 2.39, 2.5, 2.51, 2.55, 2.61, 2.7, 2.78], "Pb": [2.6]}, "next_atom_beyond_those_A": 3.12, "Voronoi_volume_A3": 13.0, "from_the_nearest_Rh_site_A": 2.03}, "Pb_to_that_A": 2.6, "host_atoms_well_off_their_sites": 1, "over_the_lowest_form_eV": {"r²SCAN": 0.87}}, {"form": "E", "Pb": {"height_A": 0.08, "neighbours_A": {"Rh": [2.45, 2.46, 2.59, 2.59, 2.61, 2.61, 2.71, 2.78, 2.78]}, "next_atom_beyond_those_A": 3.13, "Voronoi_volume_A3": 14.0, "from_the_nearest_Rh_site_A": 2.03, "Bader_charge_e": 0.52}, "over_the_lowest_form_eV": {"r²SCAN": 1.68}}], "main_hops": [{"hop": 1, "between_forms": ["C", "E"], "atoms_that_move_A": [["Rh", 2.14], ["Pb", 2.05]], "Pb_at_the_top": {"height_A": 0.33, "neighbours_A": {"Rh": [2.46, 2.57, 2.6, 2.61, 2.63, 2.64, 2.77, 2.79, 2.83, 3.09]}, "next_atom_beyond_those_A": 3.49, "Voronoi_volume_A3": 14.7, "Bader_charge_e": 0.54}, "top_over_its_two_ends_eV": {"r²SCAN": [1.04, 0.16]}, "top_over_the_lowest_form_eV": {"r²SCAN": 1.85}}, {"hop": 2, "between_forms": ["one that isn't listed", "one that isn't listed"], "atoms_that_move_A": [["Pb", 2.23], ["Rh", 2.16], ["Rh", 2.14], ["Rh", 2.06], ["Rh", 0.81]], "Pb_at_the_top": {"height_A": 0.05, "neighbours_A": {"Rh": [2.55, 2.55, 2.59, 2.7, 2.7]}, "next_atom_beyond_those_A": 3.34, "Voronoi_volume_A3": 19.1, "Bader_charge_e": 0.65}, "top_over_the_lowest_form_eV": {"r²SCAN": 2.26}}, {"hop": 3, "between_forms": ["D", "B"], "atoms_that_move_A": [["Rh", 2.48], ["Pb", 2.48], ["Rh", 2.3]], "Pb_at_the_top": {"height_A": 0.37, "neighbours_A": {"Rh": [2.49, 2.63, 2.64, 2.65]}, "next_atom_beyond_those_A": 2.92, "Voronoi_volume_A3": 18.9, "Bader_charge_e": 0.61}, "top_over_its_two_ends_eV": {"r²SCAN": [1.44, 2.11]}, "top_over_the_lowest_form_eV": {"r²SCAN": 2.31}}], "lowest_route_along_[001]": {"hops_in_a_repeat": 11, "repeat_A": {"[001]": 3.8, "[1-20]": 0.0}, "highest_hop": 1, "migration_barrier_eV": {"r²SCAN": 1.85, "PBEsol": 1.93, "RPBE": 1.74}}, "lowest_route_along_[1-20]": {"hops_in_a_repeat": 6, "repeat_A": {"[001]": 1.9, "[1-20]": 4.25}, "highest_hop": 3, "migration_barrier_eV": {"r²SCAN": 2.31, "PBEsol": 2.51, "RPBE": 2.08}}}], "result": {"in the perfect crystal": {"carried_in_r²SCAN_by": "Pb in place of Rh, with one Rh vacancy", "activation_energy_eV": {"r²SCAN": 3.24, "PBEsol": 3.58, "RPBE": 3.0}}, "along [001]": {"carried_in_r²SCAN_by": "Pb in place of Rh, with one Rh vacancy", "activation_energy_eV": {"r²SCAN": 2.18, "PBEsol": 2.34, "RPBE": 2.01}}, "along [1-20]": {"carried_in_r²SCAN_by": "Pb in place of Rh, with one Rh vacancy", "activation_energy_eV": {"r²SCAN": 2.62, "PBEsol": 2.83, "RPBE": 2.42}}, "segregation_energy_eV_negative_if_bound": {"r²SCAN": -1.13, "PBEsol": -1.2, "RPBE": -1.1}, "easiest_top_over_the_lowest_state_in_the_perfect_crystal_eV": {"r²SCAN": 1.05, "PBEsol": 1.14, "RPBE": 0.91}, "easiest_direction_less_the_perfect_crystal_eV": {"r²SCAN": -1.06, "PBEsol": -1.23, "RPBE": -0.99}, "agreement": "The methods agree on the sign. In r²SCAN, PBEsol and RPBE the activation energy is lower along the boundary. They span 0.24 eV, or 20% of the largest.", "with_the_segregation_energy_counted": {"about": "That difference plus the segregation energy is the change in the activation energy of the flux of Pb, while it's dilute and in equilibrium with the perfect crystal. A strongly bound one soon fills its sites, and then gains less.", "easiest_direction_less_the_perfect_crystal_eV": {"r²SCAN": -2.19, "PBEsol": -2.43, "RPBE": -2.09}, "agreement": "The methods agree on the sign. In r²SCAN, PBEsol and RPBE that flux has a lower activation energy along the boundary. They span 0.34 eV, or 14% of the largest."}, "log10_rates": {"about": "The common logarithm of (kT/h) exp(−E/kT), per second, with that activation energy as E. The prefactor is assumed, and entropies and correlation are left out, so it may be off by a few powers of ten.", "at_100_C": {"easiest direction": {"r²SCAN": -16.6, "PBEsol": -18.7, "RPBE": -14.3, "spread": 4.4}, "perfect crystal": {"r²SCAN": -30.9, "PBEsol": -35.5, "RPBE": -27.6, "spread": 7.9}}, "at_400_C": {"easiest direction": {"r²SCAN": -3.2, "PBEsol": -4.4, "RPBE": -1.9, "spread": 2.5}, "perfect crystal": {"r²SCAN": -11.1, "PBEsol": -13.7, "RPBE": -9.3, "spread": 4.4}}}}, "structures": {"of": "Pb in place of Rh, with one Rh vacancy, at the boundary, relaxed in r²SCAN", "cell_A": [[9.5016, -4.2492, 0.0], [0.0, 8.4984, 0.0], [0.0, 0.0, 26.248]], "boundary_at_z_A": 13.12, "symbols": "Rh Rh Rh Rh Rh Rh Rh Rh Rh Rh Rh Rh Rh Rh Rh Rh Rh Rh Rh Rh Rh Rh Rh Rh Rh Rh Rh Rh Rh Rh Rh Rh Rh Rh Rh Rh Rh Rh Rh Rh Rh Rh Rh Rh Rh Rh Rh Rh Rh Rh Rh Rh Rh Rh Rh Rh Rh Rh Rh Rh Rh Rh Rh Rh Rh Rh Rh Rh Rh Rh Rh Rh Rh Rh Rh Rh Rh Rh Rh Rh Rh Rh Rh Rh Rh Rh Rh Rh Rh Rh Rh Rh Rh Rh Rh Rh Rh Rh Rh Rh Rh Rh Rh Rh Rh Rh Rh Rh Rh Rh Rh Rh Rh Rh Rh Rh Rh Rh Rh Rh Rh Rh Rh Rh Rh Rh Rh Rh Rh Rh Rh Rh Rh Rh Rh Rh Rh Rh Rh Rh Rh Rh Rh Rh Rh Rh Rh Rh Pb", "lowest_form_A": [[0.95, 2.61, 1.15], [2.85, 0.88, 1.79], [2.85, 0.83, 24.38], [0.95, 2.54, 25.02], [0.95, 0.02, 26.21], [4.75, 2.61, 1.15], [6.65, 0.88, 1.79], [6.65, 0.83, 24.38], [4.75, 2.54, 25.02], [4.75, 0.02, 26.21], [2.85, 6.86, 1.15], [4.75, 5.13, 1.79], [4.75, 5.08, 24.38], [2.85, 6.79, 25.02], [2.85, 4.27, 26.21], [8.55, 2.61, 1.15], [10.45, 0.88, 1.79], [10.45, 0.83, 24.38], [8.55, 2.54, 25.02], [8.55, 0.02, 26.21], [6.65, 6.86, 1.15], [8.55, 5.13, 1.79], [8.55, 5.08, 24.38], [6.65, 6.79, 25.02], [6.65, 4.27, 26.21], [-0.95, 3.43, 2.7], [0.95, 1.71, 3.58], [2.85, 0.03, 4.38], [-0.95, 2.57, 5.26], [0.95, 0.88, 6.14], [0.95, 3.43, 6.95], [2.84, 1.74, 7.82], [0.95, 0.05, 8.7], [0.95, 2.59, 9.54], [2.81, 0.88, 10.42], [-0.96, 3.42, 11.26], [0.95, 4.45, 13.08], [-0.96, 3.38, 14.9], [2.8, 0.85, 15.75], [0.95, 2.55, 16.62], [-0.95, 4.23, 17.48], [2.84, 1.69, 18.34], [0.95, 3.38, 19.22], [0.95, 0.83, 20.02], [-0.95, 2.52, 20.9], [0.95, 4.22, 21.76], [0.95, 1.65, 22.58], [-0.95, 3.38, 23.46], [2.85, 3.43, 2.7], [4.75, 1.71, 3.58], [6.65, 0.02, 4.39], [2.85, 2.57, 5.26], [4.75, 0.88, 6.13], [4.76, 3.44, 6.94], [6.66, 1.74, 7.8], [4.74, 0.04, 8.67], [4.75, 2.59, 9.47], [6.65, 0.88, 10.34], [2.86, 3.42, 11.26], [4.75, 1.7, 11.9], [4.77, 4.24, 13.09], [4.75, 1.66, 14.27], [2.86, 3.38, 14.9], [6.65, 0.84, 15.82], [4.74, 2.55, 16.69], [2.85, 4.23, 17.48], [6.65, 1.7, 18.37], [4.76, 3.39, 19.23], [4.75, 0.83, 20.03], [2.85, 2.52, 20.9], [4.75, 4.22, 21.78], [4.75, 1.66, 22.58], [2.85, 3.38, 23.46], [0.95, 7.68, 2.7], [2.85, 5.96, 3.58], [4.75, 4.27, 4.39], [0.95, 6.82, 5.26], [2.85, 5.12, 6.14], [2.85, 7.69, 6.92], [4.75, 5.99, 7.8], [2.85, 4.27, 8.68], [2.84, 6.86, 9.47], [4.76, 5.12, 10.34], [0.95, 7.67, 11.25], [2.88, 5.95, 11.89], [2.97, 8.4, 13.09], [2.88, 5.92, 14.28], [0.95, 7.64, 14.92], [4.75, 5.09, 15.82], [2.84, 6.82, 16.69], [0.95, 8.5, 17.46], [4.75, 5.94, 18.37], [2.85, 7.64, 19.24], [2.85, 5.07, 20.02], [0.95, 6.77, 20.91], [2.85, 8.47, 21.78], [2.85, 5.9, 22.58], [0.95, 7.63, 23.47], [6.65, 3.43, 2.7], [8.55, 1.71, 3.58], [10.45, 0.02, 4.4], [6.65, 2.57, 5.25], [8.55, 0.87, 6.14], [8.56, 3.44, 6.92], [10.45, 1.74, 7.8], [8.55, 0.03, 8.68], [8.56, 2.61, 9.47], [10.45, 0.86, 10.36], [6.64, 3.42, 11.24], [8.53, 1.7, 11.89], [8.43, 4.15, 13.09], [8.52, 1.67, 14.28], [6.64, 3.39, 14.93], [10.45, 0.83, 15.8], [8.56, 2.57, 16.69], [6.66, 4.24, 17.5], [10.45, 1.69, 18.36], [8.56, 3.39, 19.24], [8.55, 0.82, 20.02], [6.65, 2.52, 20.91], [8.55, 4.22, 21.78], [8.55, 1.65, 22.58], [6.65, 3.38, 23.47], [4.75, 7.68, 2.7], [6.65, 5.96, 3.58], [8.55, 4.28, 4.38], [4.75, 6.82, 5.25], [6.66, 5.13, 6.13], [6.64, 7.69, 6.94], [8.56, 5.98, 7.82], [6.66, 4.29, 8.67], [6.66, 6.84, 9.47], [8.59, 5.13, 10.42], [4.76, 7.67, 11.24], [6.65, 5.95, 11.9], [6.63, 8.49, 13.09], [6.65, 5.91, 14.27], [4.76, 7.64, 14.93], [8.6, 5.1, 15.75], [6.66, 6.8, 16.69], [4.74, 8.49, 17.5], [8.56, 5.94, 18.34], [6.64, 7.64, 19.23], [6.66, 5.08, 20.03], [4.75, 6.77, 20.91], [6.65, 8.47, 21.78], [6.65, 5.9, 22.58], [4.75, 7.63, 23.47], [0.95, 1.74, 13.06]], "top_of_the_easiest_route_A": [[0.95, 2.61, 1.15], [2.85, 0.88, 1.79], [2.85, 0.83, 24.38], [0.95, 2.54, 25.02], [0.95, 0.02, 26.21], [4.75, 2.61, 1.15], [6.65, 0.88, 1.79], [6.65, 0.83, 24.38], [4.75, 2.54, 25.02], [4.75, 0.02, 26.21], [2.85, 6.86, 1.15], [4.75, 5.13, 1.79], [4.75, 5.08, 24.38], [2.85, 6.79, 25.02], [2.85, 4.27, 26.21], [8.55, 2.61, 1.15], [10.45, 0.88, 1.79], [10.45, 0.83, 24.38], [8.55, 2.54, 25.02], [8.55, 0.02, 26.21], [6.65, 6.86, 1.15], [8.55, 5.13, 1.79], [8.55, 5.08, 24.38], [6.65, 6.79, 25.02], [6.65, 4.27, 26.21], [-0.95, 3.43, 2.69], [0.94, 1.71, 3.58], [2.84, 0.03, 4.38], [-0.96, 2.58, 5.25], [0.94, 0.87, 6.14], [0.93, 3.45, 6.9], [2.84, 1.73, 7.79], [0.94, 0.02, 8.71], [0.96, 2.6, 9.38], [2.8, 0.87, 10.41], [1.14, 4.41, 13.22], [1.02, 1.6, 14.29], [-0.92, 3.4, 14.86], [2.88, 0.82, 15.84], [0.96, 2.55, 16.69], [-0.93, 4.24, 17.48], [2.86, 1.69, 18.37], [0.96, 3.38, 19.24], [0.96, 0.82, 20.03], [-0.94, 2.52, 20.91], [0.96, 4.22, 21.78], [0.96, 1.65, 22.58], [-0.95, 3.38, 23.47], [2.85, 3.43, 2.69], [4.75, 1.71, 3.58], [6.65, 0.03, 4.38], [2.83, 2.57, 5.24], [4.74, 0.88, 6.12], [4.73, 3.44, 6.92], [6.64, 1.74, 7.8], [4.72, 0.04, 8.65], [4.7, 2.6, 9.46], [6.56, 0.93, 10.3], [2.9, 3.47, 11.25], [4.72, 1.73, 11.91], [4.77, 4.26, 13.11], [4.76, 1.66, 14.29], [2.9, 3.39, 14.94], [6.7, 0.84, 15.78], [4.77, 2.55, 16.71], [2.85, 4.24, 17.5], [6.68, 1.69, 18.36], [4.76, 3.38, 19.24], [4.76, 0.82, 20.04], [2.86, 2.52, 20.92], [4.76, 4.22, 21.79], [4.76, 1.65, 22.59], [2.85, 3.38, 23.47], [0.95, 7.68, 2.7], [2.84, 5.96, 3.58], [4.74, 4.28, 4.38], [0.94, 6.82, 5.26], [2.85, 5.13, 6.13], [2.84, 7.69, 6.92], [4.74, 6.0, 7.78], [2.85, 4.29, 8.65], [2.85, 6.86, 9.47], [4.76, 5.15, 10.35], [0.92, 7.65, 11.3], [2.87, 6.0, 11.9], [2.9, 8.46, 13.14], [2.92, 5.94, 14.31], [0.94, 7.61, 14.84], [4.78, 5.08, 15.84], [2.85, 6.8, 16.73], [0.95, 8.48, 17.48], [4.77, 5.94, 18.38], [2.86, 7.63, 19.25], [2.86, 5.07, 20.03], [0.96, 6.77, 20.92], [2.86, 8.47, 21.79], [2.86, 5.9, 22.58], [0.95, 7.63, 23.47], [6.65, 3.43, 2.69], [8.55, 1.71, 3.58], [10.44, 0.03, 4.38], [6.64, 2.57, 5.25], [8.54, 0.89, 6.13], [8.54, 3.42, 6.95], [10.44, 1.74, 7.81], [8.53, 0.04, 8.73], [8.54, 2.54, 9.55], [10.5, 0.9, 10.36], [6.63, 3.42, 11.28], [8.46, 0.24, 11.72], [8.51, 4.21, 13.09], [8.54, 1.64, 13.97], [6.68, 3.38, 14.87], [10.44, 0.85, 15.78], [8.57, 2.53, 16.64], [6.68, 4.22, 17.48], [10.46, 1.69, 18.36], [8.56, 3.38, 19.23], [8.56, 0.82, 20.03], [6.66, 2.52, 20.92], [8.56, 4.22, 21.78], [8.56, 1.65, 22.58], [6.66, 3.38, 23.47], [4.75, 7.68, 2.69], [6.65, 5.96, 3.58], [8.54, 4.27, 4.4], [4.75, 6.82, 5.24], [6.64, 5.12, 6.13], [6.64, 7.7, 6.92], [8.53, 5.99, 7.8], [6.61, 4.26, 8.65], [6.64, 6.86, 9.46], [8.47, 5.02, 10.27], [4.76, 7.7, 11.26], [6.68, 6.01, 11.87], [6.46, 8.46, 13.22], [6.65, 5.91, 14.26], [4.76, 7.63, 15.0], [8.56, 5.07, 15.79], [6.69, 6.8, 16.7], [4.78, 8.49, 17.52], [8.57, 5.93, 18.36], [6.67, 7.63, 19.25], [6.66, 5.07, 20.03], [4.76, 6.77, 20.92], [6.66, 8.47, 21.79], [6.66, 5.9, 22.58], [4.75, 7.63, 23.47], [0.44, 2.17, 11.9]]}, "notes_on_the_results": {"doubts": ["For Pb in place of Rh, with one Rh vacancy, at the boundary: in this narrow cell it can travel through its periodic image, by a closed row of displaced atoms or by leaving a part of itself behind, which is no lone defect's route. Such forms, and the hops whose proposed paths do so, were set aside. ", "For Pb as an interstitial, or on a site beside an interstitial Rh atom, at the boundary: its highest hop along [1-20] moves 3 atoms at once, by 7.3 Å in all, in a cell only 8.5 Å wide, so its barrier may depend on that width."]}, "run_times": ["search for forms and paths on the learned potential PET-MAD, 33 runs (107 to 151 atoms): 2 to 3,054 s each on 8 vCPUs (AMD EPYC, Intel Xeon).", "search for forms and paths on the learned potential PET-MAD, 3 runs (149 to 151 atoms): 1,118 to 3,338 s each on 16 vCPUs (AMD EPYC, Intel Xeon).", "force constants on the learned potential PET-MAD, from which DFT's optimiser starts, 25 runs (149 to 151 atoms): 40 to 193 s each on 8 vCPUs (AMD EPYC, Intel Xeon).", "r²SCAN relaxations of forms, paths and saddles in the DFT code, 32 runs (149 to 151 atoms): 12 to 151 s each on one H100.", "r²SCAN single point, with a search for lower electronic states, in the DFT code, 24 runs (107 to 151 atoms): 34 to 76 s each on one H100.", "PBEsol stresses of the perfect crystal, for its lattice, in the DFT code (1 atoms): 6 s on 16 vCPUs (AMD EPYC).", "PBEsol single point, with a search for lower electronic states, in the DFT code, 8 runs (149 to 151 atoms): 26 to 36 s each on one H100.", "RPBE stresses of the perfect crystal, for its lattice, in the DFT code (1 atoms): 5 s on 16 vCPUs (AMD EPYC).", "RPBE single point, with a search for lower electronic states, in the DFT code, 8 runs (149 to 151 atoms): 26 to 50 s each on one H100.", "r²SCAN single point, with a search for lower electronic states, in the DFT code, 2 runs (108 to 150 atoms): 39 to 61 s each on one H200.", "PBEsol single point, with a search for lower electronic states, in the DFT code (150 atoms): 33 s on one H200.", "RPBE single point, with a search for lower electronic states, in the DFT code (150 atoms): 27 s on one H200.", "r²SCAN relaxations of forms, paths and saddles in the DFT code, 5 runs (107 to 108 atoms): 278 to 689 s each on 8 vCPUs (AMD EPYC 9755).", "PBEsol single point, with a search for lower electronic states, in the DFT code, 4 runs (107 to 108 atoms): 139 to 526 s each on 8 vCPUs (AMD EPYC, AMD EPYC 9755).", "RPBE single point, with a search for lower electronic states, in the DFT code, 4 runs (107 to 108 atoms): 259 to 477 s each on 8 vCPUs (AMD EPYC, AMD EPYC 9755)."]}